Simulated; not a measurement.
{"formula": "Ba2SnGeTe5", "space_group": "Cmc2_1", "property": "Bader charges", "method": {"name": "r²SCAN+rVV10, with Bader's analysis of the density", "program": "our DFT code", "known_error": "In our tests on over 100 crystals, our DFT code's and VASP's mean charges of an element differed by 0.01 e in the median, and by about 0.3 e at most, in perchlorates, where our DFT code's match a calculation with all the electrons."}, "notes": ["Sites are numbered by element in the order of the structure's list, and are given only where an element's atoms differ by 0.05 e or more.", "A Bader charge is not an oxidation state: in a salt it's usually smaller, and in an alloy it also counts how the atoms share the space.", "Our own script averages the atoms' charges, and gives any maximum of the density on a bond between two like atoms of a non-metal or metalloid to those atoms.", "Electrons between the atoms, as in an electride, count as an atom's unless the density has a maximum there.", "The values leave out spin–orbit coupling."], "caution": "The crystal's structure or ground state is in some doubt; see the notes after the results.", "structure": {"cell": {"a": 4.604, "b": 20.095, "c": 13.869}, "sites": [["Ba", "4a", 0, 0.1217, 0], ["Ba", "4a", 0, 0.1227, 0.3594], ["Sn", "4a", 0, 0.2057, 0.6565], ["Ge", "4a", 0, 0.436, 0.2596], ["Te", "4a", 0, 0.0355, 0.6622], ["Te", "4a", 0, 0.2954, 0.0113], ["Te", "4a", 0, 0.3127, 0.3204], ["Te", "4a", 0, 0.3502, 0.6789], ["Te", "4a", 0, 0.5004, 0.4219]], "relaxed_in": "r²SCAN+rVV10", "starting_structure": "a calculated one from the Alexandria database"}, "values": {"mean_charges_e": {"Ba": 1.4, "Sn": 0.75, "Ge": 0.4, "Te": -0.79}, "charges_of_unlike_sites_e": {"Te1": -0.44, "Te2": -0.93, "Te3": -0.68, "Te4": -1.07, "Te5": -0.83}, "mean_basin_volumes_Å3": {"Ba": 28.3, "Sn": 25.0, "Ge": 21.0, "Te": 43.6}}, "ground_state": {"method": "r²SCAN+rVV10", "program": "our DFT code", "energy_above_hull_meV_per_atom": 25, "magnetic_order": "none"}, "notes_on_the_results": {"notes": ["The remaining notes are on the crystal's structure and ground state.", "The crystal's relaxation moved far from the starting structure."]}, "run_times": {"this_property": ["Our DFT code, r²SCAN+rVV10 single point with Bader charges (18 atoms, 144 k-points): 50 s on 16 vCPUs (AMD EPYC)."]}}